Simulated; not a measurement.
{"formula": "Bi2CoMnO6", "space_group": "C2/c", "property": "orbital make-up of the electronic states", "method": {"name": "r²SCAN+U (U = 2.3 eV on Co and 1.7 eV on Mn), with Löwdin's projections of the states", "program": "our DFT code", "known_error": "In our tests on eleven compounds of Cr to Ni, VASP's U, which acts on other orbitals than our DFT code's, gave the d states 1 to 9 points more of the valence edge, in one made the lowest empty state another band's, and moved the d states' centre up by up to 0.4 eV and the anion's p down by up to 0.6 in the five where those were compared, while another choice of orbitals often changes a share by 10 to 60% of itself."}, "notes": ["Our DFT code projects the states on free atoms' orbitals, made orthogonal by Löwdin's method, and our own script averages over energy, so counts and shares are approximate.", "A shell's centre is the mean energy of the middle 80% of its filled states, over all its element's atoms, and its marks are the means around their 10% and 90% points. Its count includes its share of the bonds, so a formally empty shell has one too.", "What a shell has below the lowest energy that is counted, as in the 2s bands of N, O and F, is left out, so its count can be short.", "Energies are from the valence-band top, and states are counted down to −12 eV, or −17 for Bi 6s. A shell may have gaps between its marks, so its centre is a mean and needn't be a level. Weight in a distant band can pull a mark far out, and the centre too.", "The U lowers the filled states of the shell that it acts on and raises the empty ones, so these figures depend on its size.", "The shares of the highest filled and the lowest empty state are means over any states that are degenerate with them. Those within 0.3 eV can differ, since a flatter band nearby can outweigh that state.", "The rest of the states lies in shells that aren't named, such as most elements' outer s, or in no orbital, as between the atoms. Most metals' empty p shells aren't projected on, so their neighbours' counts and shares take in part of that weight.", "These states are calculated without spin–orbit coupling, which would split Bi 6p.", "The remaining notes are on the crystal's structure and ground state.", "In our tests on oxides, the gap in r²SCAN with a U missed measured ones by 0.5 eV on average, and was about as often too wide as too narrow.", "r²SCAN+U can choose the wrong magnetic order, or give one to a crystal that really has none."], "caution": "The crystal's structure or ground state is in some doubt; see the notes after the results.", "values": {"filled_shells": {"Bi 6s": {"electrons_per_atom": 1.8, "centre_eV": -8.48, "lower_mark_eV": -10.1, "upper_mark_eV": -1.2}, "Bi 6p": {"electrons_per_atom": 1.3, "centre_eV": -3.85, "lower_mark_eV": -5.8, "upper_mark_eV": -1.4}, "Co 3d": {"electrons_per_atom": 7.1, "centre_eV": -2.78, "lower_mark_eV": -5.4, "upper_mark_eV": -0.4}, "Mn 3d": {"electrons_per_atom": 4.8, "centre_eV": -4.16, "lower_mark_eV": -6.0, "upper_mark_eV": -1.5}, "O 2p": {"electrons_per_atom": 5.0, "centre_eV": -3.01, "lower_mark_eV": -5.8, "upper_mark_eV": -0.8}}, "shares_within_0.3_eV_of_the_valence_band_top_percent": {"O 2p": 60, "Co 3d": 25, "Bi 6s": 7, "Mn 3d": 3, "Bi 6p": 3, "the rest": 2}, "shares_within_0.3_eV_of_the_conduction_band_bottom_percent": {"Mn 3d": 48, "O 2p": 30, "Bi 6p": 7, "Co 3d": 1, "the rest": 15}, "shares_of_the_highest_filled_state_percent": {"O 2p": 53, "Co 3d": 37, "Bi 6s": 8, "Bi 6p": 1, "the rest": 1}, "shares_of_the_lowest_empty_state_percent": {"Mn 3d": 49, "O 2p": 23, "Bi 6p": 9, "Co 3d": 1, "the rest": 18}, "other_spins_edge_below_the_valence_band_top_eV": 0.06, "other_spins_edge_above_the_conduction_band_bottom_eV": 1.14, "top_and_bottom_have_opposite_spins": true}, "structure": {"cell": {"a": 9.548, "b": 5.445, "c": 9.645, "beta": 107.98}, "sites": [["Bi", "8f", 0.1328, 0.2183, 0.6251], ["Co", "4e", 0, 0.2428, 0.25], ["Mn", "4c", 0.25, 0.25, 0], ["O", "8f", 0.0921, 0.1922, 0.0808], ["O", "8f", 0.1522, 0.0412, 0.8413], ["O", "8f", 0.1617, 0.4628, 0.3879]], "relaxed_in": "r²SCAN+U (U = 2.3 eV on Co and 1.7 eV on Mn)", "starting_structure": "a calculated one from the Materials Project"}, "ground_state": {"method": "r²SCAN+U", "program": "our DFT code", "energy_above_hull_meV_per_atom": 22, "magnetic_order": "ferromagnetic"}, "notes_on_the_results": {"notes": ["The remaining notes are on the crystal's structure and ground state.", "The crystal's relaxation began in space group C2 with 20 atoms in the primitive cell, and ended within 0.03 Å of the higher symmetry of space group C2/c.", "The electrons with a U may settle in several states, and this is the lowest that a search found in this cell."]}, "run_times": {"this_property": ["Our DFT code, r²SCAN+U single point with density of states (20 atoms, 108 k-points, 864-point k-mesh for the density of states, spin-polarised): 1.7 min on 16 vCPUs (AMD EPYC)."]}}